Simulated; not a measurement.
{"formula": "Cu2O", "space_group": "I4_1/amd", "property": "Bader charges", "method": {"name": "r²SCAN, with Bader's analysis of the density", "program": "our DFT code", "known_error": "In our tests on over 100 crystals, our DFT code's and VASP's mean charges of an element differed by 0.01 e in the median, and by about 0.3 e at most, in perchlorates, where our DFT code's match a calculation with all the electrons."}, "notes": ["A Bader charge is not an oxidation state: in a salt it's usually smaller, and in an alloy it also counts how the atoms share the space.", "Our own script averages the atoms' charges, and gives any maximum of the density on a bond between two like atoms of a non-metal or metalloid to those atoms.", "The remaining notes are on the crystal's structure and ground state.", "r²SCAN binds monovalent Cu in oxides too weakly against divalent Cu and the metal, by about 0.1 eV for each Cu atom in our test against measurement. So it makes Cu₂O unstable against CuO and Cu, though the real one is stable.", "r²SCAN puts Cu's and Ag's filled d levels too high, so such a compound's gap is typically 0.8 to 1.5 eV too narrow, and can close."], "caution": "The crystal's structure or ground state is in some doubt; see the notes after the results.", "structure": {"origin_choice": 2, "cell": {"a": 3.702, "c": 10.151}, "sites": [["Cu", "8e", 0, 0.25, 0.1538], ["O", "4a", 0, 0.75, 0.125]], "relaxed_in": "r²SCAN", "starting_structure": "a calculated one from the Open Quantum Materials Database"}, "values": {"mean_charges_e": {"Cu": 0.57, "O": -1.15}, "mean_basin_volumes_Å3": {"Cu": 12.3, "O": 10.2}}, "ground_state": {"method": "r²SCAN", "program": "our DFT code", "energy_above_hull_meV_per_atom": 126, "magnetic_order": "none"}, "notes_on_the_results": {"notes": ["The remaining notes are on the crystal's structure and ground state.", "The crystal's relaxation began in space group P4_32_12 with 12 atoms in the primitive cell, and ended within 0.03 Å of the higher symmetry of space group I4_1/amd.", "Another structure of this formula, a measured one (COD 9007497) in space group Pn-3m, lies 100 meV per atom below the crystal."]}, "run_times": {"this_property": ["Our DFT code, r²SCAN single point with Bader charges (6 atoms, 576 k-points): 9 s on 4 vCPUs (AMD EPYC)."]}}